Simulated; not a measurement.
{"property": "core-level binding energies and their shifts (XPS)", "surface": "amorphous SiO₂ with 4.1 OH per nm²", "species": "HfCp2Me2 (bis(cyclopentadienyl)dimethylhafnium), adsorbed whole. No atom of it is within bonding distance of the surface, and it has no ordinary hydrogen bond.", "structure_from": "r²SCAN+rVV10 in our DFT code relaxed it, after a search with a learned potential. It's the lowest structure found in which the adsorbate stays whole, and its reactions, which may lead lower, weren't searched for. In that functional it lies at -1.18 eV from the clean slab and the free adsorbate.", "series": ["Core levels after adsorption of compounds of Hf on amorphous SiO₂ with 4.1 OH per nm², changing the ligands", "Core levels after adsorption of HfCp2Me2 on hydroxylated amorphous oxides, changing the oxide", "Core levels after adsorption of HfCp2Me2 on the metals, nitrides and oxides that meet in selective deposition, changing the surface", "Core levels after adsorption of HfCp2Me2 on amorphous SiO₂, changing how the surface is ended"], "slab": "The slab was cut from a glass that the learned potential PET-MAD-S 1.6 quenched from the melt, and that r²SCAN+rVV10 relaxed to zero stress. Its lower part is held, and the cut bonds there are capped with H or OH. That potential chose which silanols to condense, and annealed the top, and r²SCAN+rVV10 then chose among several forms. Here its cell has 60 O, 29 Si, 28 H, Hf and 12 C in all, on 1.45 nm², which makes 0.69 of the added species per nm². This is one patch of 1.5 nm² of one glass, whose sites differ from each other and from other patches'. It has strained small rings, and hollows about 5 Å deep. The clean face is metastable, as a rearranged form of a slab of 101 atoms lies about 1.6 eV lower in r²SCAN+rVV10.", "definition": "A binding energy is the energy that takes one electron out of that atom's core shell, with the other electrons relaxed and the nuclei held, as in the main line of an X-ray photoelectron spectrum (XPS). It counts from the clean face's vacuum level, with the substrate's own lines held where they are on the clean face, as spectra are aligned in practice. A measured spectrum counts from the sample's Fermi level, and so lies several eV lower, so it's the distances between the lines here, the substrate's included, that compare with one. A shift is this line less the other, so that a positive one is a higher binding energy. Its initial-state part is the change in the depth of the shell's Kohn–Sham level without a hole, and its final-state part is the rest, which is negative where the hole is better screened. Satellites, multiplets and vibrations are left out.", "method": "Plane-wave PAW DFT in VASP 6.6.1, in r²SCAN, HSE06 and PBEsol, all on that one structure, with a cutoff of 450 eV, real-space projectors, Gaussian smearing of 0.05 eV, the Γ point, and the Coulomb kernel cut off across the vacuum. The PAW files are O, Si_GW, H, Hf_sv_GW and C. Each energy is the difference of two self-consistent total energies, with and without the hole (ΔSCF). The hole is spherical and has no spin, and the rest of the core is frozen. The runs have no spin. The electron leaves the slab. Our own classical correction turns the thin slab, with a hole in every cell, into a thick solid with one hole. It treats the hole as a charge in a layered dielectric (after Komsa and Pasquarello, Phys. Rev. Lett. 110, 095505, 2013), whose permittivity is the slab's own answer to a field in r²SCAN. With a hole the bands' fillings are held, with few or no empty bands, so VASP's warnings of too few bands and of their order are expected. The energy is minimised until a step gains under 3 meV, or for at most 16 steps (twice, if those still gain over 30), in PBEsol from the ground state's orbitals, and then in each other functional from the last one's. That aims at the state which grows out of the ground state, though where the hole pulls an empty level down, electrons can drift into it. Charges are Bader's, from critic2, and count the hole's own. They're only a rough guide to a shift, since a hole makes its atom's basin swell, and the border between two atoms of one element moves easily. So a species' gain of Bader electrons overstates what the hole draws from the slab, most of all where its atom is bonded to the surface. A bond here is a distance within about 0.4 Å of the sum of two covalent radii.", "scale": "The calculation gives only differences, so each functional is made to match one measured line of each element, which no shift depends on: Hf 4f7/2 at 14.2 eV from the Fermi level in hafnium (as given by the X-Ray Data Booklet), with HSE06 made to match r²SCAN on HfCl4 gas instead; C 1s at 290.84 eV in CH4 gas (as given by Wang and Chong, 2025); O 1s at 539.9 eV in H2O gas (as given by Ozaki et al., 2016); Si 2p3/2 at 107.1 eV in SiH4 gas (our estimate from the 107.3 eV that Ozaki et al., 2016 give for Si 2p, which we take for the doublet's centre). ", "known_errors": "Our lab check was on OH, water and small molecules on oxides, half of them on TiO₂. r²SCAN missed 14 measured shifts between two lines of one element in one sample by 0.30 eV on average, or 11% of their mean size (HSE06 by 0.31 eV and PBEsol by 0.29 eV), and by 1.1 at most, and had the right sign in 14 of the 14 of 0.2 eV or more. It missed 4 distances between lines of unlike elements by 0.34 eV on average, or 0.16% (HSE06 by 0.26 eV and PBEsol by 0.53 eV), and by 0.5 at most. That met our own marks. It had no case like this one, with such a species on this sort of substrate, so these values' errors may be larger. A transition metal's own line in a compound is less sure: r²SCAN missed 6 measured shifts of Ti, Cr, Fe and Co between gases by 0.45 eV on average, or 18% (HSE06 by 0.30 eV). The scale of Hf is set in a metallic crystal, and carries over to other materials less well. On such scales r²SCAN's binding energies of gases were off from measurements by -0.1 to +0.1 eV for Sn, -1.2 to -0.3 eV for Ti, -1.1 to -0.3 eV for Cr, +0.3 to +0.4 eV for Fe and +0.2 to +0.9 eV for Co (at most 0.3%), and no other element was tested. A distance between such a line and another element's has that error too, and shifts between like compounds should be surer. On the molecules by which we chose the PAW files, r²SCAN's shifts differed on average from those of all-electron PySCF, whose whole core relaxes, by 0.04 eV for Hf (2%; 3 molecules; 0.25 eV in the final-state part alone), 0.05 eV for C (1%; 10 molecules; 0.03 eV in the final-state part alone), 0.03 eV for O (2%; 8 molecules; 0.05 eV in the final-state part alone) and 0.18 eV for Si (7%; 6 molecules; 0.11 eV in the final-state part alone). In tests on a few insulators and semiconductors, a line moved by 0.03 eV on average and 0.16 at most with the holes twice as far apart, at the same coverage (21 holes, in PBEsol); by 0.03 eV on average and 0.10 at most with a thicker slab (9 holes, in PBEsol); by 0.01 eV on average and 0.08 at most with a finer k-mesh (15 holes, in PBEsol); by 0.03 eV on average and 0.13 at most with a cutoff of 600 eV and exact projectors (9 holes, in r²SCAN). Between our thin slabs of one compound, the distance of the substrate's own lines from each other varies by up to about 0.4 eV (0.7 in SrTiO₃). No shift of a surface species from a free molecule was checked against measurements, and such a one also has the error of the face's vacuum level. The lines are for this coverage, and include the field of the species in the other cells. In three PBEsol tests outside metals, a quarter of the coverage moved a line by 0.14 to 0.37 eV, or 14 to 27% of the species' change to the vacuum level. A line also depends on its structure: bonds 0.02 Å shorter moved one molecule's Hf 4f by 0.22 eV.", "substrate": {"about": "Its own lines are of a hole on one atom near the clean slab's middle, which is only 5 Å under its outermost atoms, moved by their initial-state shifts to the mean of that element's atoms there.", "binding_energy_eV": {"Si 2p3/2": {"r²SCAN": 108.86, "HSE06": 108.91, "PBEsol": 108.59}, "O 1s": {"r²SCAN": 538.2, "HSE06": 538.17, "PBEsol": 538.16}}, "standard_deviation_of_those_atoms'_levels_in_r²SCAN_eV": {"Si": 0.18, "O": 0.16}, "electronic_permittivity_in_the_slab's_middle_in_r²SCAN": 2.3, "change_of_the_vacuum_level_from_the_clean_face's_in_r²SCAN_eV": -0.23}, "lines": [{"line": "Hf 4f7/2", "atom": "Hf1", "which_is": "Hf in HfCp2Me2 (which has no bond to the surface), bonded to 12 C", "atoms_like_it_with_itself": 1, "bond_lengths_ang": {"C": "2.24 to 2.54"}, "height_over_the_clean_face's_outermost_heavy_atom_ang": 0.8, "binding_energy_eV": {"r²SCAN": 20.79, "HSE06": 20.6, "PBEsol": 20.57}, "shifts": [{"from": "free HfCp2Me2's Hf bonded to 12 C", "eV": {"r²SCAN": -0.17, "HSE06": -0.18, "PBEsol": -0.23}, "initial-state_part_in_r²SCAN_eV": 0.45, "final-state_part_in_r²SCAN_eV": -0.62}], "in_r²SCAN": {"bader_charge_without_and_with_the_hole_e": [2.11, 1.99], "species'_gain_of_bader_electrons_with_the_hole": 0.06, "correction_for_the_hole's_images_already_included_eV": 2.43}}, {"line": "C 1s", "atom": "C2", "which_is": "C in HfCp2Me2 (which has no bond to the surface), bonded to 3 H and Hf", "atoms_like_it_with_itself": 1, "bond_lengths_ang": {"H": [1.09, 1.09, 1.1], "Hf": [2.24]}, "height_over_the_clean_face's_outermost_heavy_atom_ang": -1.2, "binding_energy_eV": {"r²SCAN": 287.95, "HSE06": 287.97, "PBEsol": 288.02}, "shifts": [{"from": "free HfCp2Me2's C bonded to 3 H and Hf", "eV": {"r²SCAN": -0.47, "HSE06": -0.48, "PBEsol": -0.54}, "initial-state_part_in_r²SCAN_eV": 0.35, "final-state_part_in_r²SCAN_eV": -0.82}], "in_r²SCAN": {"bader_charge_without_and_with_the_hole_e": [-0.42, -1.23], "species'_gain_of_bader_electrons_with_the_hole": 0.06, "correction_for_the_hole's_images_already_included_eV": 2.32}}, {"line": "C 1s", "atom": "C3", "which_is": "C in HfCp2Me2 (which has no bond to the surface), bonded to 3 H and Hf", "atoms_like_it_with_itself": 1, "bond_lengths_ang": {"H": [1.1, 1.1, 1.1], "Hf": [2.27]}, "height_over_the_clean_face's_outermost_heavy_atom_ang": 2.0, "binding_energy_eV": {"r²SCAN": 288.59, "HSE06": 288.61, "PBEsol": 288.69}, "shifts": [{"from": "free HfCp2Me2's C bonded to 3 H and Hf", "eV": {"r²SCAN": 0.17, "HSE06": 0.16, "PBEsol": 0.12}, "initial-state_part_in_r²SCAN_eV": 0.75, "final-state_part_in_r²SCAN_eV": -0.58}], "in_r²SCAN": {"bader_charge_without_and_with_the_hole_e": [-0.49, -1.25], "species'_gain_of_bader_electrons_with_the_hole": 0.06, "correction_for_the_hole's_images_already_included_eV": 2.5}}, {"line": "C 1s", "atom": "C4", "which_is": "C in HfCp2Me2 (which has no bond to the surface), bonded to H, 2 C and Hf", "atoms_like_it_with_itself": 10, "bond_lengths_ang": {"H": [1.08], "C": [1.41, 1.41], "Hf": [2.52]}, "height_over_the_clean_face's_outermost_heavy_atom_ang": 2.6, "binding_energy_eV": {"r²SCAN": 289.79, "HSE06": 289.86, "PBEsol": 289.83}, "shifts": [{"from": "free HfCp2Me2's C bonded to H, 2 C and Hf", "eV": {"r²SCAN": -0.35, "HSE06": -0.36, "PBEsol": -0.4}, "initial-state_part_in_r²SCAN_eV": 0.23, "final-state_part_in_r²SCAN_eV": -0.58}], "in_r²SCAN": {"bader_charge_without_and_with_the_hole_e": [-0.13, -1.26], "species'_gain_of_bader_electrons_with_the_hole": 0.05, "range_of_the_like_atoms'_initial-state_shifts_from_this_one_eV": [-0.17, 0.24], "correction_for_the_hole's_images_already_included_eV": 2.51}}], "agreement_of_the_functionals": {"shifts_whose_sign_they_agree_on": 4, "shifts_whose_sign_they_disagree_on": 0, "their_mean_span": "0.05 eV, or 18% of the shifts' mean size"}, "structure": {"about": "In Å, with z along the outward normal. The atoms with lines are numbered, and the rest of the species and the slab's nearest atoms follow.", "cell_ang": [[12.048, 0.0, 0.0], [-0.184, 12.041, 0.0], [0.0, 0.0, 24.0]], "atoms": ["Hf1 0.00 0.00 0.00", "C2 1.06 0.25 -1.96", "C3 1.60 -1.07 1.20", "C4 0.57 1.68 1.79", "C 0.04 2.50 -0.28", "C -1.16 2.15 0.37", "C -0.83 1.63 1.65", "C 1.11 2.20 0.60", "H 0.14 2.89 -1.28", "H -2.16 2.25 -0.03", "H -1.54 1.29 2.40", "H 1.13 1.35 2.65", "H 2.16 2.33 0.36", "C -2.35 -0.86 0.23", "C -2.06 -0.78 -1.16", "C -1.07 -1.75 -1.45", "C -0.74 -2.41 -0.26", "C -1.52 -1.86 0.78", "H -3.06 -0.24 0.75", "H -2.52 -0.09 -1.86", "H -0.63 -1.93 -2.42", "H -0.01 -3.20 -0.15", "H -1.49 -2.15 1.82", "H 2.50 -0.50 1.46", "H 1.90 -2.07 0.85", "H 1.11 -1.26 2.16", "H 0.37 0.72 -2.68", "H 1.36 -0.70 -2.42", "H 1.94 0.90 -1.90", "H 3.05 -1.09 -0.31", "H -3.70 -2.38 -1.03", "O 7.72 1.48 -1.09", "O -1.56 -2.00 -4.77", "O 8.64 3.90 -1.57", "O 3.69 -1.17 -3.46", "O 3.56 3.36 -1.59", "O 10.48 3.26 -3.25", "H 4.42 0.40 -1.20", "O 10.20 0.66 -4.32", "O -0.58 -4.33 -3.72", "O 3.87 -1.11 -0.83", "O 2.75 -3.19 -2.02", "Si 3.93 -2.09 -2.13", "O 1.22 -5.24 -2.03", "H 6.84 1.08 -0.96", "Si -1.52 -3.63 -4.85", "Si 7.65 2.72 -2.13", "O -1.04 -6.46 -2.09", "O 5.02 1.16 -1.39", "H 3.47 4.30 -1.81", "Si 4.73 2.47 -2.27", "O -4.23 -3.16 -1.22", "O 8.18 2.25 -3.63"]}, "run_times": ["the ground state of a slab in VASP, in PBEsol and then r²SCAN and then HSE06, with its answer to a field (130 atoms): 1,713 s on 16 vCPUs (AMD EPYC).", "a core hole of a slab in VASP, in PBEsol and then r²SCAN and then HSE06, 4 runs (130 atoms): 609 to 1,034 s each on 16 vCPUs (AMD EPYC, Intel Xeon)."]}